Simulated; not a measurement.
{"formula": "PbPtNpO6", "space_group": "P-31c", "property": "effective masses", "method": {"name": "r²SCAN without spin–orbit coupling or phonons, as the bare bands' conductivity masses, averaged over each edge's carriers at 300 K", "program": "The DFT code and BoltzTraP2 26.3.1", "known_error": "We have no test on magnets or on bands as narrow as its electrons', whose masses depend strongly on the functional, and whose real carriers often hop as small polarons."}, "notes": ["A carrier's mass is the harmonic mean over directions.", "The distance to the next band is the least at one k-point, among the states within 0.1 eV of the edge.", "The moments are held in their order, which a real crystal may have lost at 300 K. Another order, even of nearly the same energy, can halve or double a heavy mass.", "Values are capped at 50 mₑ. A heavier mass is only rough, and the interpolation's noise can make it far too light.", "In reality an actinide's 5f bands are much changed by spin–orbit coupling and by correlation, which are left out, so the figures for any edge that is made of them are only a rough guide.", "Coordinates of k are in the reciprocal axes of the conventional cell.", "The remaining notes are on the crystal's structure and ground state.", "A partly filled 5f shell has several states in r²SCAN, and a calculation can end in one that is up to 0.1 eV per atom above the lowest, with another gap and another ranking of the magnetic orders.", "The ground state's moments on neptunium are the spins alone, without the orbital moments that spin–orbit coupling brings. The real moments on neptunium, and their order, may be quite different, or they may vanish.", "r²SCAN puts the filled 5f levels of neptunium too high and the empty ones too low, so the real gap may be much wider than r²SCAN's, as it was by 1.5 to 2 eV in our tests of three dioxides.", "With spin–orbit coupling a gap in r²SCAN is usually too narrow, so it needn't be nearer the real one than the gap without.", "r²SCAN can choose the wrong magnetic order, or give one to a crystal that really has none."], "caution": "The crystal's structure or ground state is in some doubt; see the notes after the results.", "values": {"electron_mass_mₑ": 11, "electron_masses_by_direction_mₑ": {"in the ab plane": 7.5, "along c": "over 50"}, "electron_density_of_states_mass_mₑ": 24, "effective_density_of_conduction_states_at_300_K_per_cm3": 2.9e+21, "conduction_bottom_at": "Γ", "distance_to_the_next_conduction_band_of_its_spin_eV": 0.0, "hole_mass_mₑ": 2.0, "hole_masses_by_direction_mₑ": {"in the ab plane": 3.1, "along c": 1.2}, "hole_density_of_states_mass_mₑ": 4.4, "effective_density_of_valence_states_at_300_K_per_cm3": 2.3e+20, "valence_top_at": "near k = (0.66, −0.31, 0.47)", "distance_to_the_next_valence_band_of_its_spin_eV": 0.14}, "structure": {"cell": {"a": 5.329, "c": 11.079}, "sites": [["Pb", "2b", 0, 0, 0], ["Pt", "2c", "1/3", "2/3", 0.25], ["Np", "2d", "2/3", "1/3", 0.25], ["O", "12i", 0.0087, 0.3637, 0.1479]], "relaxed_in": "r²SCAN", "starting_structure": "a calculated one from the Alexandria database"}, "ground_state": {"method": "r²SCAN", "program": "dft", "energy_above_hull_meV_per_atom": 54, "magnetic_order": "antiferromagnetic", "kind_of_order_is_decided_in_this_method": false}, "notes_on_the_results": {"notes": ["Electrons, whose edge lies at Γ: 7.48 mₑ in the ab plane and 1100 along c, with a harmonic mean of 11.2. Their density-of-states mass, with all bands and valleys, is 23.9 mₑ. Two bands of one spin meet at the edge, to within 5 meV.", "The remaining notes are on the crystal's structure and ground state.", "The magnetic order is undecided, since the lowest states are too close to rank with confidence.", "The gap depends on the order: in r²SCAN and on the same k-points, another state, with a net moment of 1.0 μB per formula unit, has a gap that is 0.08 eV narrower."]}, "run_times": {"this_property": ["r²SCAN single point with band energies, 6 runs (18 atoms, 196 k-points, spin-polarised): from 42 s (bands at 35 k-points) to 5.8 min (bands at 320 k-points) on 16 vCPUs, summing to 15 min.", "BoltzTraP2, band interpolation and Boltzmann transport (18 atoms, 26 bands, 453 irreducible k-points): 10 s on 4 vCPUs (Intel Xeon).", "Together these used 4.1 vCPU-hours."]}}